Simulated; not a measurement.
{"formula": "Au3Ge2Sb2", "space_group": "C2/m", "property": "orbital make-up of the electronic states", "method": {"name": "r²SCAN, with Löwdin's projections of the states", "program": "our DFT code", "known_error": "In our tests on 61 crystals, our DFT code and VASP agreed within 0.05 eV on a centre and 1 point on a share nine times in ten, but another choice of orbitals often changes a share by 10 to 60% of itself, and typically moves a centre by 0.1 eV, or by 0.3 for an early metal's d and 0.7 for a metal's p."}, "notes": ["Our DFT code projects the states on free atoms' orbitals, made orthogonal by Löwdin's method, and our own script averages over energy, so counts and shares are approximate.", "A shell's centre is the mean energy of the middle 80% of its filled states, over all its element's atoms, and its marks are the means around their 10% and 90% points. Its count includes its share of the bonds, so a formally empty shell has one too.", "Energies are from the Fermi level, and states are counted down to −12 eV, or −17 for Ge 4s, Ge 4p, Sb 5s and Sb 5p. A shell may have gaps between its marks, so its centre is a mean and needn't be a level. Weight in a distant band can pull a mark far out, and the centre too.", "Densities of states are of both spins, and are converged to about 5%, except beside narrow peaks and in dips. Those at the Fermi level are averaged over about 0.1 eV, so beside a steep edge they take in its tail.", "The rest of the states lies in shells that aren't named, such as most elements' outer s, or in no orbital, as between the atoms. Most metals' empty p shells aren't projected on, so their neighbours' counts and shares take in part of that weight.", "These states are calculated without spin–orbit coupling, which would split Au 5d and Sb 5p."], "values": {"filled_shells": {"Au 5d": {"electrons_per_atom": 9.6, "centre_eV": -5.15, "lower_mark_eV": -6.6, "upper_mark_eV": -3.6}, "Ge 4s": {"electrons_per_atom": 1.6, "centre_eV": -8.6, "lower_mark_eV": -11.2, "upper_mark_eV": -2.4}, "Ge 4p": {"electrons_per_atom": 2.7, "centre_eV": -3.73, "lower_mark_eV": -8.0, "upper_mark_eV": -0.7}, "Sb 5s": {"electrons_per_atom": 1.9, "centre_eV": -9.13, "lower_mark_eV": -11.2, "upper_mark_eV": -3.2}, "Sb 5p": {"electrons_per_atom": 3.2, "centre_eV": -3.15, "lower_mark_eV": -6.6, "upper_mark_eV": -0.6}}, "states_at_the_fermi_level_per_eV_per_atom": 0.33, "mean_states_per_eV_per_atom_in_ranges_from_the_fermi_level": {"−1.5 to 0 eV": 0.42, "−0.3 to 0 eV": 0.35, "0 to 0.3 eV": 0.37, "0 to 1.5 eV": 0.37}, "shares_at_the_fermi_level_percent": {"Sb 5p": 42, "Ge 4p": 30, "Au 5d": 11, "Ge 4s": 4, "Sb 5s": 3, "the rest": 11}, "states_at_the_fermi_level_per_eV_per_atom_of_its_element": {"Au 5d": 0.083, "Ge 4s": 0.048, "Ge 4p": 0.35, "Sb 5s": 0.033, "Sb 5p": 0.49}}, "structure": {"cell": {"a": 12.969, "b": 4.334, "c": 5.672, "beta": 90.13}, "sites": [["Au", "2a", 0, 0, 0], ["Au", "4i", 0.3185, 0, 0.5253], ["Ge", "4i", 0.0885, 0, 0.413], ["Sb", "4i", 0.3649, 0, 0.0298]], "relaxed_in": "r²SCAN", "starting_structure": "a calculated one from the Alexandria database"}, "ground_state": {"method": "r²SCAN", "program": "our DFT code", "energy_above_hull_meV_per_atom": 90, "magnetic_order": "none"}, "notes_on_the_results": {"notes": ["Within 1.5 eV of the Fermi level the density of states, per eV and atom and averaged over about 0.1 eV, is highest (0.57) at the lower end of that range. Within 1.5 eV of the Fermi level it is lowest (0.33) at −0.05 eV.", "The remaining notes are on the crystal's structure and ground state.", "The crystal's relaxation began in space group P-1 with 7 atoms in the primitive cell, and ended within 0.03 Å of the higher symmetry of space group C2/m."]}, "run_times": {"this_property": ["Our DFT code, r²SCAN single point with density of states (7 atoms, 324 k-points, 1,920-point k-mesh for the density of states): 59 s on 16 vCPUs (AMD EPYC)."]}}